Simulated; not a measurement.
{"formula": "ScAg4In", "space_group": "P6/mmm", "property": "orbital make-up of the electronic states", "method": {"name": "r²SCAN, with Löwdin's projections of the states", "program": "our DFT code", "known_error": "In our tests on 61 crystals, our DFT code and VASP agreed within 0.05 eV on a centre and 1 point on a share nine times in ten, but another choice of orbitals often changes a share by 10 to 60% of itself, and typically moves a centre by 0.1 eV, or by 0.3 for an early metal's d and 0.7 for a metal's p."}, "notes": ["Our DFT code projects the states on free atoms' orbitals, made orthogonal by Löwdin's method, and our own script averages over energy, so counts and shares are approximate.", "A shell's centre is the mean energy of the middle 80% of its filled states, over all its element's atoms, and its marks are the means around their 10% and 90% points. Its count includes its share of the bonds, so a formally empty shell has one too.", "Energies are from the Fermi level, and states are counted down to −12 eV, or −17 for Sc 3d, In 5s and In 5p. A shell may have gaps between its marks, so its centre is a mean and needn't be a level. Weight in a distant band can pull a mark far out, and the centre too.", "Densities of states are of both spins, and are converged to about 5%, except beside narrow peaks and in dips. Those at the Fermi level are averaged over about 0.1 eV, so beside a steep edge they take in its tail.", "The rest of the states lies in shells that aren't named, such as most elements' outer s, or in no orbital, as between the atoms. Most metals' empty p shells aren't projected on, so their neighbours' counts and shares take in part of that weight.", "The d shell of Sc is wide enough to take in part of the neighbours' states, so its weight in the filled states and at the Fermi level can be too high.", "These states are calculated without spin–orbit coupling, which would split In 5p."], "structure": {"cell": {"a": 4.716, "c": 5.989}, "sites": [["Sc", "1a", 0, 0, 0], ["Ag", "4h", "1/3", "2/3", 0.2462], ["In", "1b", 0, 0, 0.5]], "relaxed_in": "r²SCAN", "starting_structure": "a calculated one from the Alexandria database"}, "values": {"filled_shells": {"Sc 3d": {"electrons_per_atom": 1.8, "centre_eV": -1.79, "lower_mark_eV": -5.6, "upper_mark_eV": -0.1}, "Ag 4d": {"electrons_per_atom": 9.8, "centre_eV": -4.95, "lower_mark_eV": -6.0, "upper_mark_eV": -3.8}, "In 5s": {"electrons_per_atom": 1.4, "centre_eV": -5.62, "lower_mark_eV": -7.7, "upper_mark_eV": -1.6}, "In 5p": {"electrons_per_atom": 2.8, "centre_eV": -2.64, "lower_mark_eV": -5.9, "upper_mark_eV": -0.4}}, "states_at_the_fermi_level_per_eV_per_atom": 0.54, "mean_states_per_eV_per_atom_in_ranges_from_the_fermi_level": {"−1.5 to 0 eV": 0.42, "−0.3 to 0 eV": 0.46, "0 to 0.3 eV": 0.58, "0 to 1.5 eV": 0.51}, "shares_at_the_fermi_level_percent": {"Sc 3d": 47, "In 5p": 22, "Ag 4d": 9, "In 5s": 1, "the rest": 21}, "states_at_the_fermi_level_per_eV_per_atom_of_its_element": {"Sc 3d": 1.53, "Ag 4d": 0.069, "In 5s": 0.043, "In 5p": 0.71}}, "ground_state": {"method": "r²SCAN", "program": "our DFT code", "energy_above_hull_meV_per_atom": 94, "magnetic_order": "none"}, "notes_on_the_results": {"notes": ["Within 1.5 eV of the Fermi level the density of states, per eV and atom and averaged over about 0.1 eV, is highest (0.69) at +1.10 eV. Within 1.5 eV of the Fermi level it is lowest (0.31) at the lower end of that range.", "The remaining notes are on the crystal's structure and ground state.", "Another structure of this formula, one built by analogy with a form of ScCu₄In, in space group F-43m, lies 6 meV per atom below the crystal."]}, "run_times": {"this_property": ["Our DFT code, r²SCAN single point with density of states (6 atoms, 486 k-points, 2,816-point k-mesh for the density of states): 49 s on 4 vCPUs (Intel Xeon)."]}}